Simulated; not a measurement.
{"formula": "Li2GdDyF8", "space_group": "I-4", "property": "effective masses", "method": {"name": "r²SCAN without spin–orbit coupling or phonons, as the bare bands' conductivity masses, averaged over each edge's carriers at 300 K", "program": "Our DFT code and BoltzTraP2 26.3.1"}, "notes": ["A carrier's mass is the harmonic mean over directions.", "The distance to the next band is the least at one k-point, among the states within 0.1 eV of the edge.", "A density-of-states mass is that of one band with both spins which would hold as many carriers.", "Spin–orbit coupling on its heavy atoms can change the masses markedly.", "Real 4f levels, which are left out, can lie within the gap, and then take the place of a band edge.", "The moments are held in their order, which a real crystal may have lost at 300 K. Another order, even of nearly the same energy, can halve or double a heavy mass.", "Values are capped at 50 mₑ. A heavier mass is only rough, and the interpolation's noise can make it far too light.", "Coordinates of k are in the reciprocal axes of the conventional cell.", "The remaining notes are on the crystal's structure and ground state.", "Dy is calculated as trivalent, with its 4f electrons held in the core, so their moment and levels are left out. Its PAW file is pslibrary's, regenerated with an added f projector that was set by agreement with VASP.", "The gap in r²SCAN is usually too narrow, but the 4f levels that are left out, above all Pr's and Tb's, can really lie inside a wide gap, and make the real one narrower still.", "r²SCAN can choose the wrong magnetic order, or give one to a crystal that really has none."], "caution": "Some of these results are doubtful; see the notes after them.", "values": {"electron_mass_mₑ": "over 50", "electron_masses_by_direction_mₑ": {"in the ab plane": "over 50", "along c": "over 50"}, "electron_density_of_states_mass_mₑ": "over 50", "conduction_bottom_at": "near k = (0.26, 0.28, 0.02)", "distance_to_the_next_conduction_band_of_its_spin_eV": 0.0, "distance_to_the_conduction_bottom_of_the_other_spin_eV": 1.78, "hole_mass_mₑ": 23, "hole_masses_by_direction_mₑ": {"in the ab plane": 24, "along c": 21}, "hole_density_of_states_mass_mₑ": 16, "effective_density_of_valence_states_at_300_K_per_cm3": 1.6e+21, "valence_top_at": "near k = (0.24, 0.29, 1)", "distance_to_the_next_valence_band_of_its_spin_eV": 0.04, "distance_to_the_valence_top_of_the_other_spin_eV": 0.37}, "structure": {"cell": {"a": 5.18, "c": 10.827}, "sites": [["Li", "2a", 0, 0, 0], ["Li", "2c", 0, 0.5, 0.25], ["Gd", "2b", 0, 0, 0.5], ["Dy", "2d", 0, 0.5, 0.75], ["F", "8g", 0.1582, 0.2799, 0.9177], ["F", "8g", 0.1657, 0.7798, 0.329]], "relaxed_in": "r²SCAN", "starting_structure": "a calculated one from the Alexandria database"}, "ground_state": {"method": "r²SCAN", "program": "our DFT code", "energy_above_hull_meV_per_atom": 2, "magnetic_order_without_the_4f_moments_of_Dy": "ferromagnetic", "kind_of_order_is_decided_in_this_method": false}, "notes_on_the_results": {"notes": ["Electrons, whose edge lies at a point near k = (0.26, 0.28, 0.02): 3800 mₑ in the ab plane and 9000 along c, with a harmonic mean of 4700. Their density-of-states mass, that of one band with both spins which would hold as many carriers as all their valleys do, is 81 mₑ. At the edge's own wavevector, the next band of its spin lies 0.01 eV higher. Among the states within 0.1 eV of the edge, that vertical distance falls to zero. The other spin's edge lies about 1.78 eV higher.", "HSE06 puts the conduction bottom at Γ, so the electrons' masses may differ from these.", "The conduction bottom is probably gadolinium's empty 4f level, as it chiefly was in 161 of the 162 similar crystals with such heavy electrons whose edges we analysed. The electrons' masses then depend strongly on where that level falls, and in one repeat a second code's was nearly three times as heavy.", "The remaining notes are on the crystal's structure and ground state.", "The magnetic order is undecided, since the lowest states are too close to rank with confidence."], "on_the_method": {"known_error": "We have no test on magnets or on bands as narrow as its electrons' and holes', whose masses depend strongly on the functional, and whose real carriers often hop as small polarons."}}, "run_times": {"this_property": ["Our DFT code, r²SCAN single point with band energies, 4 runs (12 atoms, 256 k-points, spin-polarised): from 8 s (bands at 94 k-points) to 48 s (bands at 320 k-points) on 16 vCPUs, summing to 98 s.", "Our DFT code, r²SCAN single point with band energies (12 atoms, 256 k-points, bands at 2 k-points, spin-polarised): 28 s on 4 vCPUs (Intel Xeon).", "BoltzTraP2, band interpolation and Boltzmann transport (12 atoms, 18 bands, 125 irreducible k-points): 8 s on 4 vCPUs (AMD EPYC).", "Together these used 29 vCPU-minutes."]}}